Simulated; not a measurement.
{"formula": "Sc4Co3Ga", "space_group": "P4/mmm", "property": "plasma frequency and Fermi velocity", "method": {"name": "r²SCAN", "program": "The DFT code and BoltzTraP2 26.3.1", "known_error": "In our tests on 28 metals, its plasma frequencies missed the measured ones by 13% in the median and were mostly too high, most of all in the magnets Fe and FeSn, at 1.7 and 2.6 times the measured."}, "notes": ["BoltzTraP2 interpolated the bands from 6405 irreducible k-points. The sums over the Fermi surface are at 300 K, without spin–orbit coupling. The plasma frequency is Drude's, unscreened. All electrons are taken to have one mean free path λ, which isn't calculated. Correlations that make electrons heavier are left out.", "These are the figures of the magnetic order that is given, and can change much with that order.", "The remaining notes are on the crystal's structure and ground state.", "r²SCAN puts the magnetic metals Cr, Fe and Co too low in energy beside many of their compounds, so one that has been made can seem unstable, most of all where that element is among its competing phases.", "r²SCAN can give a metal moments that are too large, or that the real one lacks, and can choose the wrong order."], "caution": "The crystal's structure or ground state is in some doubt; see the notes after the results.", "values": {"plasma_frequency_eV": 4.04, "rms_fermi_velocity_1e5_m_per_s": 4.49, "resistivity_times_mean_free_path_1e-16_ohm_m2": 14.9, "lowest_plasma_frequency_eV": 3.93, "highest_plasma_frequency_eV": 4.09, "resistivity_times_mean_free_path_along_best_axis_1e-16_ohm_m2": 14.4, "resistivity_times_mean_free_path_along_worst_axis_1e-16_ohm_m2": 15.9, "spin_polarisation_of_current_percent": 76}, "structure": {"cell": {"a": 4.521, "c": 6.507}, "sites": [["Sc", "4i", 0, 0.5, 0.2369], ["Co", "1a", 0, 0, 0], ["Co", "1b", 0, 0, 0.5], ["Co", "1c", 0.5, 0.5, 0], ["Ga", "1d", 0.5, 0.5, 0.5]], "relaxed_in": "r²SCAN", "starting_structure": "a calculated one from the Alexandria database"}, "ground_state": {"method": "r²SCAN", "program": "dft", "energy_above_hull_meV_per_atom": 20, "magnetic_order": "ferromagnetic"}, "notes_on_the_results": {"notes": ["The plasma frequency is 4.09 eV in the ab plane and 3.93 along c, with a root mean square of 4.04.", "The resistivity times λ is 14.4 × 10⁻¹⁶ Ω m² in the ab plane and 15.9 along c, with a harmonic mean of 14.9.", "The mean plasma frequency is 3.79 eV for the majority spin and 1.41 eV for the minority spin, which add in squares. In these sums the two spins have 0.33 and 0.19 states per eV and atom, with root-mean-square velocities of 5.29 and 2.58 × 10⁵ m/s. With one relaxation time, the current's spin polarisation is 76%, in favour of the majority spin.", "The remaining notes are on the crystal's structure and ground state.", "Another structure of this formula, one built by analogy with a form of Sc₄Co₃Ru, in space group P4/mmm too but with its atoms arranged differently, lies 17 meV per atom below the crystal."]}, "run_times": {"this_property": ["r²SCAN single point with band energies, 21 runs (8 atoms, 640 k-points, spin-polarised): from 17 s (bands at 320 k-points) to 80 s (bands at 801 k-points) on 16 vCPUs (Intel Xeon), summing to 14 min.", "BoltzTraP2, band interpolation and Boltzmann transport, 5 runs (8 atoms, 10 bands): from 6 s (63 irreducible k-points) to 48 s (2,400 irreducible k-points) on 4 vCPUs (AMD EPYC), summing to 83 s.", "BoltzTraP2, band interpolation and Boltzmann transport (8 atoms, 10 bands, 6,405 irreducible k-points): 3.3 min on 32 vCPUs (AMD EPYC).", "Together these used 5.5 vCPU-hours."]}}